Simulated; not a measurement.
{"formula": "SrFeCoSi2", "space_group": "I-4m2", "property": "plasma frequency and Fermi velocity", "method": {"name": "r²SCAN", "program": "The DFT code and BoltzTraP2 26.3.1", "known_error": "In our tests on 28 metals, its plasma frequencies missed the measured ones by 13% in the median and were mostly too high, most of all in the magnets Fe and FeSn, at 1.7 and 2.6 times the measured."}, "notes": ["BoltzTraP2 interpolated the bands from 210 irreducible k-points. The sums over the Fermi surface are at 300 K, without spin–orbit coupling. The plasma frequency is Drude's, unscreened. All electrons are taken to have one mean free path λ, which isn't calculated. Correlations that make electrons heavier are left out.", "These are the figures of the magnetic order that is given, and can change much with that order.", "The remaining notes are on the crystal's structure and ground state.", "r²SCAN puts the magnetic metals Cr, Fe and Co too low in energy beside many of their compounds, so one that has been made can seem unstable, most of all where that element is among its competing phases.", "r²SCAN can give a metal moments that are too large, or that the real one lacks, and can choose the wrong order."], "caution": "The crystal's structure or ground state is in some doubt; see the notes after the results.", "values": {"plasma_frequency_eV": 2.88, "rms_fermi_velocity_1e5_m_per_s": 3.67, "resistivity_times_mean_free_path_1e-16_ohm_m2": 24.1, "lowest_plasma_frequency_eV": 2.79, "highest_plasma_frequency_eV": 3.07, "resistivity_times_mean_free_path_along_best_axis_1e-16_ohm_m2": 23.4, "resistivity_times_mean_free_path_along_worst_axis_1e-16_ohm_m2": 25.8, "spin_polarisation_of_current_percent": 48}, "structure": {"cell": {"a": 4.01, "c": 10.572}, "sites": [["Sr", "2a", 0, 0, 0], ["Fe", "2c", 0, 0.5, 0.25], ["Co", "2d", 0, 0.5, 0.75], ["Si", "4e", 0, 0, 0.3491]], "relaxed_in": "r²SCAN", "starting_structure": "a calculated one from the Alexandria database"}, "ground_state": {"method": "r²SCAN", "program": "dft", "energy_above_hull_meV_per_atom": 108, "magnetic_order": "ferrimagnetic", "kind_of_order_is_decided_in_this_method": false}, "notes_on_the_results": {"notes": ["The plasma frequency is 2.79 eV in the ab plane and 3.07 along c, with a root mean square of 2.88.", "The resistivity times λ is 23.4 × 10⁻¹⁶ Ω m² in the ab plane and 25.8 along c, with a harmonic mean of 24.1.", "The mean plasma frequency is 2.48 eV for the majority spin and 1.46 eV for the minority spin, which add in squares. In these sums the two spins have 0.15 and 0.25 states per eV and atom, with root-mean-square velocities of 5.19 and 2.35 × 10⁵ m/s. With one relaxation time, the current's spin polarisation is 48%, in favour of the majority spin.", "The remaining notes are on the crystal's structure and ground state.", "The magnetic order is undecided, since the lowest states are too close to rank with confidence."]}, "run_times": {"this_property": ["r²SCAN single point with band energies (5 atoms, 1,152 k-points, bands at 89 k-points, spin-polarised): 29 s on 4 vCPUs (AMD EPYC).", "r²SCAN single point with band energies, 2 runs (5 atoms, 1,152 k-points, spin-polarised): 14 s (bands at 210 k-points) and 23 s (bands at 320 k-points) on 16 vCPUs (AMD EPYC).", "BoltzTraP2, band interpolation and Boltzmann transport, 2 runs (5 atoms, 10 bands): 7 s (89 irreducible k-points) and 8 s (210 irreducible k-points) on 4 vCPUs (AMD EPYC).", "Together these used 13 vCPU-minutes."]}}